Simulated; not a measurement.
{"guest": "S", "face": "Mo₃Si(110)", "about": "S in place of Si, from the face inwards. That bears on whether it gathers at the face of a growing film of Mo3Si, or is buried in it. The face was cut from the crystal with a = 4.89 Å, with Si outermost.", "method": "Plane-wave PAW DFT in VASP 6.6.1, with its usual datasets at 450 eV. rev-vdW-DF2 made the structures, from the proposals of the learned potential PET-MAD. RPBE, BEEF-vdW and r²SCAN+rVV10 are single points on those, with all lengths scaled to each one's own lattice. The face is an ideal one, in a small cell with no other defect, and energies are electronic unless they say otherwise. The slab is Mo36Si16, 10.1 Å thick with its lowest 16 atoms held, in a cell of 0.68 nm² by 23.9 Å. Its k-mesh is 3×3 for structures and 4×4 shifted for energies, which are extrapolated from a Gaussian smearing of 0.2 eV, and have a dipole correction. The slab's runs have no spin, and each state was tested for a magnet from one start in rev-vdW-DF2. Against rev-vdW-DF2's, lengths are +0.8% in RPBE, +0.4% in BEEF-vdW, -0.2% in r²SCAN+rVV10. The guest is counted from H2S less H2, in the gas, and the atom that it replaces from solid Si, which needn't be in equilibrium with this compound.", "search": "One Si atom was replaced in each of 2 of its planes. At each site, PET-MAD relaxed 32 starts up to 1.5 Å off the site, and DFT the lowest one or two that stayed within 2.4 Å of it and left the other atoms on theirs. Any structure in which whole planes of the film had slid was set aside, even if lower, since these values are for the unfaulted film. The guest may be lower between the atoms, on top of the face, or where a neighbour has filled the site, none of which is sought here, and nor is any barrier.", "known_errors": ["Our check against measurements, mostly quoted ones, had only lone atoms in pure metals, with no halogen and only two on a lattice site. It added the interstitials' zero-point energies. For the deepest H's energy against the enthalpy of solution in the bulk, in 14 cases (H), rev-vdW-DF2 was off by a mean 0.11 eV (24% of their mean size), and by 21% in the changes between them, which met our mark. The first figure is 42% in RPBE, 52% in BEEF-vdW and 23% in r²SCAN+rVV10. For the face's state against the deepest, beside the enthalpy of segregation, in 15 cases (C, S, Si and H), rev-vdW-DF2 was off by a mean 0.29 eV (23% of their mean size), and by 56% in the changes between them, which missed our mark. The first figure is 25% in RPBE, 25% in BEEF-vdW and 30% in r²SCAN+rVV10. Those on a lattice site were off by 0.70 eV (50%) and 0.75 eV (79%), against measurements that we had marked beforehand as weak.", "In random samples, the differences between a case's states and tops moved by a mean 0.01 eV (1% of their mean size) and at most 0.10 eV, in 174 cases, with two more k-points each way in rev-vdW-DF2. Lone atoms' formation energies then moved by a mean 0.01 eV (1% of their mean size) and at most 0.14 eV, in 171 cases. The Bader charges' grid wasn't tested.", "Our DFT code, a second code with its own datasets, differed on the energies between states and tops by a mean 0.02 eV (1% of their mean size) and at most 0.14 eV, in 122 cases, and in r²SCAN+rVV10 by a mean 0.02 eV (1% of their mean size) and at most 0.15 eV, in 122 cases. It didn't repeat the formation energies.", "On lattice sites, a larger slab moved those differences in rev-vdW-DF2 by a mean 0.11 eV (13% of their mean size) and at most 0.53 eV, in 18 cases, and the formation energies by a mean 0.09 eV (5% of their mean size) and at most 0.59 eV, in 20 cases.", "Between the atoms, a larger slab moved those differences in rev-vdW-DF2 by a mean 0.08 eV (4% of their mean size) and at most 0.37 eV, in 9 cases, and the formation energies by a mean 0.05 eV (4% of their mean size) and at most 0.20 eV, in 9 cases.", "With three times the starts, on the same potential, 1 of 119 states and 1 of 15 tops were new or over 0.05 eV lower."], "sites": [{"site_under_the_outermost_atoms_Å": 0.0, "the_guest_lies": "in the site", "formation_energy_eV": {"rev-vdW-DF2": -1.07, "RPBE": -0.5, "BEEF-vdW": -0.87, "r²SCAN+rVV10": -0.98, "range": "0.57 eV, 67% of their mean size", "signs": "agree"}, "energy_over_that_at_3.2_Å_eV": {"rev-vdW-DF2": -3.13, "RPBE": -3.31, "BEEF-vdW": -3.32, "r²SCAN+rVV10": -3.43, "range": "0.30 eV, 9% of their mean size", "signs": "agree"}, "in_rev-vdW-DF2": {"move_off_the_site_Å": 0.1, "height_over_the_clean_face's_outermost_atoms_Å": -0.03, "nearest_neighbours_Å": {"Mo": [2.46, 2.61, 2.61, 2.62, 2.62, 2.91]}, "bader_charge_e": -0.91, "largest_move_of_a_film_atom_Å": 0.16, "it_and_its_neighbours_Å": "S 0.00 0.00 -0.03; Mo 0.79 -0.56 -2.30; Mo 2.05 1.51 -0.60; Mo -0.74 -2.44 -0.60; Mo -0.71 2.01 -1.56; Mo -2.13 -0.01 -1.56; Mo 2.33 -1.64 -0.62"}}, {"site_under_the_outermost_atoms_Å": 3.2, "the_guest_lies": "in the site", "formation_energy_eV": {"rev-vdW-DF2": 2.06, "RPBE": 2.81, "BEEF-vdW": 2.45, "r²SCAN+rVV10": 2.45, "range": "0.75 eV, 31% of their mean size", "signs": "agree"}, "in_rev-vdW-DF2": {"move_off_the_site_Å": 0.11, "height_over_the_clean_face's_outermost_atoms_Å": -3.33, "nearest_neighbours_Å": {"Mo": [2.57, 2.65, 2.7, 2.7, 2.7, 2.7, 2.77, 2.77, 2.79, 2.79, 2.79, 2.99]}, "bader_charge_e": -1.01, "largest_move_of_a_film_atom_Å": 0.13, "it_and_its_neighbours_Å": "S 0.00 0.00 -3.33; Mo -1.95 1.38 -2.37; Mo 0.75 -0.53 -5.81; Mo -0.69 2.00 -5.01; Mo -2.11 -0.02 -5.01; Mo 2.13 1.47 -4.10; Mo -0.68 -2.50 -4.10; Mo 2.13 -0.02 -1.55; Mo 0.73 -2.00 -1.55; Mo 2.18 -1.54 -4.11; Mo 0.65 2.54 -2.37; Mo -2.18 -1.46 -2.37; Mo -0.65 0.46 -0.45"}}], "run_times": ["rev-vdW-DF2 single points on a crystal at several volumes in VASP, 2 runs (2 to 8 atoms): 395 to 710 s each on 16 vCPUs (AMD EPYC).", "RPBE single points on a crystal at several volumes in VASP, 2 runs (2 to 8 atoms): 23 to 120 s each on 16 vCPUs (AMD EPYC).", "BEEF-vdW single points on a crystal at several volumes in VASP, 2 runs (2 to 8 atoms): 395 to 517 s each on 16 vCPUs (AMD EPYC, Intel Xeon).", "r²SCAN+rVV10 single points on a crystal at several volumes in VASP, 2 runs (2 to 8 atoms): 367 to 455 s each on 16 vCPUs (AMD EPYC).", "a search with the learned potential PET-MAD, 3 runs (52 atoms): 41 to 61 s each on 16 vCPUs (AMD EPYC).", "rev-vdW-DF2 relaxation of a slab in VASP, with the learned potential PET-MAD choosing the steps, 5 runs (52 atoms): 652 to 1,750 s each on 16 vCPUs (AMD EPYC).", "rev-vdW-DF2 single point on a slab in VASP, with Bader's charges by critic2, 3 runs (52 atoms): 709 to 1,028 s each on 16 vCPUs (AMD EPYC).", "RPBE, BEEF-vdW and r²SCAN+rVV10 single points on a slab in VASP, 3 runs (52 atoms): 2,320 to 2,684 s each on 16 vCPUs (AMD EPYC).", "rev-vdW-DF2 test for spin in VASP, 3 runs (52 atoms): 1,137 to 2,054 s each on 16 vCPUs (AMD EPYC).", "rev-vdW-DF2 relaxation of a molecule, and its single points in four functionals, in VASP, 2 runs (2 to 3 atoms): 132 to 206 s each on 16 vCPUs (AMD EPYC)."]}